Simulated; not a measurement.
{"formula": "C12H12BF2N3O", "space_group": "P-1", "property": "electric field gradients and quadrupole couplings", "method": {"name": "r²SCAN+rVV10", "program": "dft", "known_error": "In our tests on 74 crystals, 83 quadrupole couplings of various elements lay typically 10% from the measured ones, and within 25% four times in five, though small ones can be far off."}, "notes": ["The gradients are for atoms at rest. Vzz is the tensor's principal value of largest size. A coupling is the size of eQVzz/h, for the isotope's tabulated quadrupole moment Q (Stone, IAEA, INDC(NDS)-0833, 2021). A site's number counts its element's sites in the structure's order.", "Our tests had no ²H, and no ¹⁴N in a molecule. Where water or a CH₃, NH₃ or NH₄ group turns, a measured coupling is an average, and can be far smaller.", "The remaining notes are on the crystal's structure and ground state.", "In a crystal of molecules, the gap in r²SCAN+rVV10 was typically 35 to 45% narrower than by G₀W₀ in our tests."], "caution": "Some of these results are doubtful; see the notes after them.", "structure": {"cell": {"a": 7.268, "b": 8.013, "c": 10.159, "alpha": 94.01, "beta": 107.85, "gamma": 94.56}, "sites": [["C", "2i", 0.0002, 0.3418, 0.17], ["C", "2i", 0.0143, 0.4843, 0.8411], ["C", "2i", 0.1761, 0.2854, 0.2292], ["C", "2i", 0.1842, 0.2152, 0.5754], ["C", "2i", 0.2158, 0.2784, 0.9139], ["C", "2i", 0.3154, 0.5214, 0.6093], ["C", "2i", 0.3273, 0.5738, 0.2693], ["C", "2i", 0.3454, 0.4003, 0.2812], ["C", "2i", 0.3481, 0.3524, 0.6259], ["C", "2i", 0.4118, 0.2255, 0.9762], ["C", "2i", 0.4329, 0.8274, 0.6366], ["C", "2i", 0.4665, 0.6481, 0.6551], ["H", "2i", 0.0434, 0.2634, 0.5569], ["H", "2i", 0.1317, 0.7429, 0.8731], ["H", "2i", 0.1978, 0.1224, 0.6504], ["H", "2i", 0.1868, 0.1522, 0.2362], ["H", "2i", 0.1686, 0.552, 0.5612], ["H", "2i", 0.187, 0.1481, 0.4785], ["H", "2i", 0.2778, 0.8407, 0.6049], ["H", "2i", 0.4035, 0.1243, 0.0412], ["H", "2i", 0.4631, 0.1751, 0.8923], ["H", "2i", 0.5066, 0.912, 0.7301], ["H", "2i", 0.4875, 0.8713, 0.5546], ["H", "2i", 0.5147, 0.332, 0.0329], ["B", "2i", 0.1297, 0.8213, 0.1988], ["O", "2i", 0.0763, 0.1558, 0.8697], ["N", "2i", 0.1471, 0.6274, 0.2084], ["N", "2i", 0.1938, 0.4378, 0.9031], ["N", "2i", 0.4766, 0.694, 0.3146], ["F", "2i", 0.1846, 0.9058, 0.3308], ["F", "2i", 0.2357, 0.8873, 0.1188]], "relaxed_in": "r²SCAN+rVV10", "starting_structure": "a measured one from the Crystallography Open Database"}, "values": {"sites": {"C1": {"Vzz_1e21_V_per_m2": 2.56, "asymmetry": 0.47}, "C2": {"Vzz_1e21_V_per_m2": -2.92, "asymmetry": 0.94}, "C3": {"Vzz_1e21_V_per_m2": 4.26, "asymmetry": 0.19}, "C4": {"Vzz_1e21_V_per_m2": 0.73, "asymmetry": 0.15}, "C5": {"Vzz_1e21_V_per_m2": -4.03, "asymmetry": 0.86}, "C6": {"Vzz_1e21_V_per_m2": 2.15, "asymmetry": 0.38}, "C7": {"Vzz_1e21_V_per_m2": -2.24, "asymmetry": 0.76}, "C8": {"Vzz_1e21_V_per_m2": 2.01, "asymmetry": 0.22}, "C9": {"Vzz_1e21_V_per_m2": 3.65, "asymmetry": 0.4}, "C10": {"Vzz_1e21_V_per_m2": 1.14, "asymmetry": 0.52}, "C11": {"Vzz_1e21_V_per_m2": 1.05, "asymmetry": 0.22}, "C12": {"Vzz_1e21_V_per_m2": 3.94, "asymmetry": 0.24}, "H1": {"Vzz_1e21_V_per_m2": 2.85, "asymmetry": 0.04, "isotope": "2H", "quadrupole_coupling_size_MHz": 0.197, "highest_NQR_line_MHz": 0.15}, "H2": {"Vzz_1e21_V_per_m2": 2.87, "asymmetry": 0.07, "isotope": "2H", "quadrupole_coupling_size_MHz": 0.198, "highest_NQR_line_MHz": 0.152}, "H3": {"Vzz_1e21_V_per_m2": 2.82, "asymmetry": 0.03, "isotope": "2H", "quadrupole_coupling_size_MHz": 0.195, "highest_NQR_line_MHz": 0.147}, "H4": {"Vzz_1e21_V_per_m2": 2.79, "asymmetry": 0.05, "isotope": "2H", "quadrupole_coupling_size_MHz": 0.193, "highest_NQR_line_MHz": 0.147}, "H5": {"Vzz_1e21_V_per_m2": 2.91, "asymmetry": 0.08, "isotope": "2H", "quadrupole_coupling_size_MHz": 0.201, "highest_NQR_line_MHz": 0.155}, "H6": {"Vzz_1e21_V_per_m2": 2.73, "asymmetry": 0.03, "isotope": "2H", "quadrupole_coupling_size_MHz": 0.189, "highest_NQR_line_MHz": 0.143}, "H7": {"Vzz_1e21_V_per_m2": 2.84, "asymmetry": 0.06, "isotope": "2H", "quadrupole_coupling_size_MHz": 0.196, "highest_NQR_line_MHz": 0.15}, "H8": {"Vzz_1e21_V_per_m2": 2.79, "asymmetry": 0.03, "isotope": "2H", "quadrupole_coupling_size_MHz": 0.193, "highest_NQR_line_MHz": 0.146}, "H9": {"Vzz_1e21_V_per_m2": 2.68, "asymmetry": 0.03, "isotope": "2H", "quadrupole_coupling_size_MHz": 0.185, "highest_NQR_line_MHz": 0.14}, "H10": {"Vzz_1e21_V_per_m2": 2.77, "asymmetry": 0.04, "isotope": "2H", "quadrupole_coupling_size_MHz": 0.191, "highest_NQR_line_MHz": 0.146}, "H11": {"Vzz_1e21_V_per_m2": 2.75, "asymmetry": 0.05, "isotope": "2H", "quadrupole_coupling_size_MHz": 0.19, "highest_NQR_line_MHz": 0.145}, "H12": {"Vzz_1e21_V_per_m2": 2.71, "asymmetry": 0.04, "isotope": "2H", "quadrupole_coupling_size_MHz": 0.187, "highest_NQR_line_MHz": 0.142}, "B": {"Vzz_1e21_V_per_m2": 0.24, "asymmetry": 0.28, "Vzz_axis": "at 84° to its shortest bond (to F)", "isotope": "11B", "quadrupole_coupling_size_MHz": 0.237, "highest_NQR_line_MHz": 0.12}, "O": {"Vzz_1e21_V_per_m2": 12.3, "asymmetry": 0.31, "isotope": "17O", "quadrupole_coupling_size_MHz": 7.61, "highest_NQR_line_MHz": 2.24}, "N1": {"Vzz_1e21_V_per_m2": 3.91, "asymmetry": 0.03, "isotope": "14N", "quadrupole_coupling_size_MHz": 1.93, "highest_NQR_line_MHz": 1.46}, "N2": {"Vzz_1e21_V_per_m2": -7.5, "asymmetry": 0.46, "isotope": "14N", "quadrupole_coupling_size_MHz": 3.71, "highest_NQR_line_MHz": 3.21}, "N3": {"Vzz_1e21_V_per_m2": -9.09, "asymmetry": 0.03, "isotope": "14N", "quadrupole_coupling_size_MHz": 4.49, "highest_NQR_line_MHz": 3.4}, "F1": {"Vzz_1e21_V_per_m2": 14.8, "asymmetry": 0.12}, "F2": {"Vzz_1e21_V_per_m2": 14.9, "asymmetry": 0.1}}}, "ground_state": {"method": "r²SCAN+rVV10", "program": "dft", "energy_above_hull_meV_per_atom": 168, "magnetic_order": "none"}, "notes_on_the_results": {"notes": ["By Löwdin's projections, B's p orbital along the axis of Vzz holds 0.58 electrons, and the two across it 0.54 each on average. These counts move charge from anions to cations, so they compare only between sites with like neighbours, and to about 0.03 electron. In our tests an imbalance of under 0.2 electron followed the gradient poorly.", "Where the asymmetry is near 1, Vzz's sign and axis say little.", "The remaining notes are on the crystal's structure and ground state.", "Its volume ends 5% smaller than in the measured structure from which it began. The calculation leaves out thermal and zero-point expansion."]}, "run_times": {"this_property": ["r²SCAN+rVV10 single point with electric field gradients (62 atoms, 75 k-points): 25 s on 16 vCPUs (AMD EPYC).", "r²SCAN+rVV10 single point (62 atoms, 75 k-points): 40 s on 16 vCPUs (AMD EPYC).", "Together these used 17 vCPU-minutes."]}}